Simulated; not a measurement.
{"formula": "Na2ZnSn2S6", "space_group": "Fdd2", "property": "band gap", "method": {"name": "HSE06, without phonons or spin–orbit coupling, but for the values that name the coupling", "program": "dft", "known_error": "In our tests on 150 semiconductors to which it gave 1 to 4 eV, HSE06 missed the measured gap by 0.3 eV on average, and was up to about 1 eV too narrow in ionic ones."}, "notes": ["The change that spin–orbit coupling makes to the gap is from HSE06 made self-consistent with it."], "values": {"band_gap_eV": 2.83, "gap_type": "direct", "valence_top_at": "Γ", "conduction_bottom_at": "Γ", "least_direct_gap_eV": 2.83, "band_gap_with_spin_orbit_eV": 2.82, "least_direct_gap_with_spin_orbit_eV": 2.82}, "measured": ["Measured: band gap 2.71 eV (orthorhombic)."], "structure": {"cell": {"a": 13.008, "b": 23.448, "c": 7.241}, "sites": [["Na", "16b", 0.0785, 0.2005, 0], ["Zn", "8a", 0, 0, 0.2376], ["Sn", "16b", 0.1225, 0.1111, 0.5143], ["S", "16b", 0.0372, 0.4208, 0.5545], ["S", "16b", 0.0547, 0.3629, 0.0762], ["S", "16b", 0.1044, 0.2648, 0.6724]], "relaxed_in": "r²SCAN+rVV10", "starting_structure": "a measured one from the Crystallography Open Database"}, "ground_state": {"method": "r²SCAN+rVV10", "program": "dft", "energy_above_hull_meV_per_atom": 45, "band_gap_eV": 2.18, "band_gap_with_spin_orbit_eV": 2.18, "magnetic_order": "none"}, "run_times": {"this_property": ["HSE06 single point (22 atoms, 24 k-points): 34 s on 32 vCPUs (Intel Xeon).", "HSE06 single point (22 atoms, 12 k-points): 23 s on 16 vCPUs (AMD EPYC).", "HSE06+SOC single point (22 atoms, 12 k-points): 3.1 min on 16 vCPUs (AMD EPYC).", "Together these used 73 vCPU-minutes."]}}